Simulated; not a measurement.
{"formula": "La2Ir3PtSi4", "space_group": "P-4m2", "property": "electric field gradients and quadrupole couplings", "method": {"name": "r²SCAN", "program": "dft", "known_error": "These runs use's own PAW data, which differ from the ground state's."}, "notes": ["The gradients are for atoms at rest. Vzz is the tensor's principal value of largest size. A coupling is the size of eQVzz/h, for the isotope's tabulated quadrupole moment Q (Stone, IAEA, INDC(NDS)-0833, 2021). A site's number counts its element's sites in the structure's order.", "Spin–orbit coupling is left out, which can move the gradients at and beside Ir and Pt. In our tests it moved some heavy elements' by next to nothing, and Bi's in Bi₂Se₃ by over half.", "We haven't compared a gradient at Pt with measurement, so the known error doesn't cover it."], "caution": "Some of these results are doubtful; see the notes after them.", "values": {"sites": {"La": {"Vzz_1e21_V_per_m2": 7.32, "asymmetry": 0.17, "isotope": "139La", "quadrupole_coupling_size_MHz": 36.5, "highest_NQR_line_MHz": 7.79}, "Ir1": {"Vzz_1e21_V_per_m2": -7.7, "asymmetry": 0.0, "Vzz_axis": "along c", "isotope": "191Ir", "quadrupole_coupling_size_MHz": 152, "highest_NQR_line_MHz": 76.0}, "Ir2": {"Vzz_1e21_V_per_m2": 1.63, "asymmetry": 0.01, "Vzz_axis": "at right angles to c", "isotope": "191Ir", "quadrupole_coupling_size_MHz": 32.2, "highest_NQR_line_MHz": 16.1}, "Pt": {"Vzz_1e21_V_per_m2": -0.3, "asymmetry": 0.0}, "Si1": {"Vzz_1e21_V_per_m2": -2.51, "asymmetry": 0.0}, "Si2": {"Vzz_1e21_V_per_m2": -2.53, "asymmetry": 0.0}, "Si3": {"Vzz_1e21_V_per_m2": -1.86, "asymmetry": 0.68}}}, "structure": {"cell": {"a": 4.198, "c": 10.072}, "sites": [["La", "2g", 0, 0.5, 0.2596], ["Ir", "1a", 0, 0, 0], ["Ir", "2g", 0, 0.5, 0.6251], ["Pt", "1b", 0.5, 0.5, 0], ["Si", "1c", 0.5, 0.5, 0.5], ["Si", "1d", 0, 0, 0.5], ["Si", "2g", 0, 0.5, 0.8659]], "relaxed_in": "r²SCAN", "starting_structure": "a calculated one from the Alexandria database"}, "ground_state": {"method": "r²SCAN", "program": "dft", "energy_above_hull_meV_per_atom": 64, "magnetic_order": "none"}, "notes_on_the_results": {"notes": ["By Löwdin's projections in the DFT code, Ir1's d orbitals hold 8.07 electrons, and dxy + dx²−y² − (dxz + dyz)/2 − dz² is −0.16, with z along the axis of Vzz; Ir2's d orbitals hold 8.10 electrons, and dxy + dx²−y² − (dxz + dyz)/2 − dz² is +0.02, with z along the axis of Vzz. These counts move charge from anions to cations, so they compare only between sites with like neighbours, and to about 0.03 electron. A positive imbalance makes Vzz more positive, but uneven p orbitals, which aren't counted, often outweigh it.", "The gradient at Pt is what is left of large parts that cancel.", "The gradient at Ir1 and Ir2 is less sure than the known error says.", "At La, Pt, Si1, Si2 and Si3, a coarser mesh of k-points may change the gradient by up to a quarter, or by 0.04 × 10²¹ V/m² where it is small."]}, "run_times": {"this_property": ["r²SCAN single point with electric field gradients (10 atoms, 2,250 k-points): 3.2 min on 4 vCPUs (Intel Xeon).", "r²SCAN single point with electric field gradients on a coarser k-mesh as a check (10 atoms, 1,024 k-points): 56 s on 4 vCPUs (Intel Xeon).", "r²SCAN single point (10 atoms, 486 k-points): 33 s on 4 vCPUs (AMD EPYC).", "Together these used 19 vCPU-minutes."]}}